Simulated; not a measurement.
{"formula": "NaSbP2S6", "space_group": "P2_1", "property": "second-order optical susceptibility", "method": {"name": "r²SCAN perturbation theory to third order, for the electrons at low frequency with the ions held", "program": "The DFT code, with our own scripts for the figures over directions", "known_error": "In our tests on 17 crystals with gaps over 1.5 eV in r²SCAN, a main entry was typically 15% from the one measured with infrared light and at worst 3 times it, in NaNO₂, and small entries were far rougher."}, "notes": ["The response has local fields but no excitons, and keeps r²SCAN's own gap, which is about 2.5 eV on its k-mesh, though a mesh can miss the band edges.", "d is half of χ⁽²⁾, in Voigt's notation with x along a, y along b and z normal to both. Symmetry, and Kleinman's at low frequency, gives the entries that aren't listed, and all change sign in the inverted crystal.", "A powder's d is Kurtz and Perry's root mean square over orientations, which ignores phase matching. The largest d is a size, without its sign.", "The values leave out spin–orbit coupling.", "The remaining notes are on the crystal's structure and ground state.", "The gap in r²SCAN is typically 20 to 30% too narrow, by our tests.", "With spin–orbit coupling a gap in r²SCAN is usually too narrow, so it needn't be nearer the real one than the gap without."], "caution": "The crystal's structure or ground state is in some doubt; see the notes after the results.", "values": {"powder_d_pm_per_V": 18.7, "largest_d_with_pump_and_harmonic_polarised_alike_pm_per_V": 39.4, "light_polarised_for_that_d": "along b", "d_pm_per_V": {"d22": 39.4, "d16": 6.4, "d14": -3.91, "d23": 1.63}, "refractive_indices_for_light_polarised": {"at θ = 50° from z and φ = 180° from x": 2.269, "along b": 2.341, "at θ = 40° from z and φ = 0° from x": 2.391}, "miller_ratio_pm_per_V": 0.213}, "structure": {"cell": {"a": 6.549, "b": 7.71, "c": 9.41, "beta": 92.62}, "sites": [["Na", "2a", 0.1883, 0, 0.0081], ["Sb", "2a", 0.3212, 0.7017, 0.4801], ["P", "2a", 0.1911, 0.2905, 0.3151], ["P", "2a", 0.3149, 0.5007, 0.1788], ["S", "2a", 0.0685, 0.7016, 0.7748], ["S", "2a", 0.1027, 0.6887, 0.1935], ["S", "2a", 0.159, 0.4057, 0.5131], ["S", "2a", 0.3765, 0.3974, -0.0047], ["S", "2a", 0.4083, 0.0976, 0.3245], ["S", "2a", 0.4341, 0.0771, 0.6943]], "relaxed_in": "r²SCAN", "starting_structure": "a calculated one from the Materials Project"}, "ground_state": {"method": "r²SCAN", "program": "dft", "energy_above_hull_meV_per_atom": 5, "magnetic_order": "none"}, "notes_on_the_results": {"notes": ["Miller's ratio is the powder's d over the cube of the mean linear susceptibility. The run bounds its own numerical error at 0.01 pm/V in an entry of d.", "The remaining notes are on the crystal's structure and ground state.", "The crystal lies 5 meV per atom above another structure of this formula, one from the Materials Project in space group P2_1/c."]}, "run_times": {"this_property": ["r²SCAN DFPT Raman tensors and χ⁽²⁾ with their ground state (20 atoms, 36 k-points, 60-point k-mesh for the density and further k-points of its own for the field's response): 4.2 min on 16 vCPUs (Intel Xeon)."]}}